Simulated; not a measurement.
{"formula": "TaCrMn", "space_group": "Imma", "property": "surface energy and work function", "of": {"face": "(1 1 0)", "terminations": ["half a plane of Ta, with CrMn at 0.86 Å beneath it as cut", "half a plane of Ta, with CrMn at 0.86 Å beneath it as cut"], "pattern": "2 of 2 that end so"}, "method": {"name": "r²SCAN on a slab", "program": "dft"}, "notes": ["The cut leaves half of one plane on each side, and a face that ends in a whole plane can have very different values.", "The cut breaks 21.1 Ta–Cr (2.83 to 2.90 Å), 21.1 Ta–Mn (2.84 to 2.86 Å), 8.4 Cr–Mn (2.43 to 2.44 Å), 8.4 Ta–Ta (2.95 to 3.02 Å), 4.2 Cr–Cr (2.41 Å) and 4.2 Mn–Mn (2.49 Å) bonds per nm², for the two new faces together.", "The slab's two sides end in the same planes, but their atoms may lie differently, so its energy and stress are their means, and any pair of numbers has one for each.", "The slab is bare and stoichiometric. A learned potential (PET-OMat) chose its cut and starting positions, from which r²SCAN relaxed it.", "The values leave out spin–orbit coupling.", "The remaining notes are on the crystal's structure and ground state.", "r²SCAN puts the magnetic metals Cr, Fe and Co too low in energy beside many of their compounds, so one that has been made can seem unstable, most of all where that element is among its competing phases.", "r²SCAN can give a metal moments that are too large, or that the real one lacks, and can choose the wrong order."], "caution": "Some of these results are doubtful; see the notes after them.", "values": {"mean_surface_energy_J_per_m2": null, "work_function_eV": null}, "structure": {"cell": {"a": 4.811, "b": 4.978, "c": 6.856}, "sites": [["Ta", "4e", 0, 0.25, 0.6246], ["Cr", "4c", 0.25, 0.25, 0.25], ["Mn", "4a", 0, 0, 0]], "relaxed_in": "r²SCAN", "starting_structure": "a calculated one from the Alexandria database", "slab": {"atoms": 72, "thickness_A": 10.4, "surface_cell": {"a": 9.76, "b": 9.73, "gamma": 89.4}}}, "ground_state": {"method": "r²SCAN", "program": "dft", "energy_above_hull_meV_per_atom": 90, "magnetic_order": "antiferromagnetic"}, "notes_on_the_results": {"notes": ["The slab, or the cell that it's set against, may not have kept the crystal's state of spins and orbitals. So its figures are unreliable, and none is given as a value.", "The remaining notes are on the crystal's structure and ground state.", "In its magnetic order, a distortion strains the crystal by up to 0.2%, which is averaged out in the structure that is given."], "on_the_method": {"known_error": "None applies, since it gives no value."}}, "run_times": {"this_property": ["The learned potential PET-OMat, first guess at the structure, which DFT may not use (12 atoms): 8 s on 4 vCPUs (AMD EPYC).", "The learned potential PET-OMat, screening and relaxations of candidate slabs, 4 runs (at most 96 atoms): from 55 s (1 face) to 4.0 min (12 faces) on 16 vCPUs, summing to 7.3 min.", "r²SCAN relaxation in a fixed cell, 5 runs (spin-polarised, cell with vacuum): from 3.0 min (24 atoms, 64 k-points, 7 steps) to 50 min (72 atoms, 16 k-points, 13 steps) on 16 vCPUs (Intel Xeon), summing to 2.0 h.", "r²SCAN single point, 10 runs (spin-polarised): from 69 s (12 atoms, 1,296 k-points) to 42 min (72 atoms, 36 k-points, cell with vacuum) on 16 vCPUs (Intel Xeon), summing to 94 min.", "Together these used 60 vCPU-hours.", "These runs were for 5 cuts of its faces together."]}}